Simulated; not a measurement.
{"material": "amorphous SiO₂/largely crystalline HfO₂ with an oxide layer of 75% Sn and 25% C", "family": "dipole layers between amorphous silica and largely crystalline hafnia", "design": {"dopant": "C", "codopant": "Sn", "share": 75}, "added_cations_1e14_per_cm2": {"C": 1.81, "Sn": 5.44}, "method": "Learned potentials made this structure. NEP89 quenched the two films, and PET-MAD relaxed them, and then, with every mass set to 25 u, melted the middle of the stack at 5000 K, held it at 3200 K for 4.5 ps, cooled it to 1400 K in 9 ps and then to 100 K, and relaxed it. r²SCAN at 500 eV (PAW, Γ point, dipole correction) then relaxed it for up to 12 steps, towards 0.12 eV/Å. Atoms tagged 0 stayed where the potentials put them, and those tagged 2 moved as one body. The undoped stacks' and crystalline oxides' values were calculated beforehand in the DFT code, with the same PAW files. A threshold shift is the vacuum step of a blank, which is the same stack with a layer of HfO₂, less this stack's. In trials with C alone, no chain of bonds joined the silica to the hafnia in 12 of 16 cells. The shift of such a cell is that of two separate faces with the oxide between them, and not of a bonded gate stack. About half of the carbon was free CO₂.", "check_against_measurements": "This method missed its check: for six elements, differences between mean shifts were 0.32 V off, where 0.25 was allowed and predicting no change gives 0.44. That supports a large change's direction, and not its size. The other quantities are unchecked. No measured shift was compared for C. No measured shift was compared for Sn.", "limits": "There is no silicon channel, gate metal or fixed charge, and the layer was put at the interface by hand. The potentials have no explicit long-range electrostatics. PET-MAD's energies favour large dipoles more than r²SCAN's do, so it probably exaggerates differences between layers. The slab's free faces can set its gap. The melt's height is fixed by an assumed volume for each oxide, which the added thickness mostly repeats.", "note": "This is one small glass. Its step scatters from glass to glass by 0.6 to 1.2 V, depending on the layer, so only the mean of many is a prediction. A state's shares are as the DFT code divides it among the atoms, and another division would give other shares.", "zero_of_the_shifts": "The blank only adds HfO₂ to HfO₂, which should shift nothing, yet its vacuum step lies 0.26 ± 0.05 V from that of the stack with no layer, for an unknown cause. So the zero of these shifts is unsure by about that much, and those from the blank were mostly more negative than the measured ones. This layer's mean shift is negative from the blank and positive from the stack with no layer, so the calculation doesn't show which way it moves a threshold.", "threshold_shift_of_all_cells_V": {"mean": -0.036, "standard_error": 0.083, "cells": 109, "mean_from_the_stack_with_no_layer": 0.243}, "r2SCAN": {"vacuum_step_hafnia_less_silica_eV": -1.613, "slab_gap_eV": 2.944, "highest_filled_state_shares": {"O": 0.95, "Si": 0.0, "Hf": 0.05, "Sn": 0.01, "C": 0.0}, "lowest_empty_state_shares": {"O": 0.58, "Si": 0.02, "Hf": 0.06, "Sn": 0.33, "C": 0.01}, "threshold_shift_V": 0.697, "largest_force_left_eV_per_angstrom": 0.11, "dopants": {"C": {"effective_coordination_number": 2.43, "oxygen_bond_angstrom": 1.219, "share_of_its_oxygens_on_Si": 0.0, "share_of_its_oxygens_on_Hf": 0.6}, "Sn": {"effective_coordination_number": 4.72, "oxygen_bond_angstrom": 2.019, "share_of_its_oxygens_on_Si": 0.29, "share_of_its_oxygens_on_Hf": 0.67}}, "Si_O_Si_bridges": 43, "oxygens_on_one_Si": 10, "O_O_bonds": 0}, "structure_from_the_learned_potentials": {"cell_angstrom": [10.5, 10.5, 30.0], "elements": "O O O O O O O O O O Si O O Si O Si O Si Si Si O O Si O Si Si O O O O O O O O O Si Si Si Si O O O O Si Si Si Si O O O O O O Si O Si Si Si O Si Si O O O Si O O O O O O O O O Hf O O Hf O O O O Hf Hf O Hf Hf O O O O O O O Hf Hf Hf O O O Hf O O O O Hf O O O O O Hf Hf O O O O Hf O O O Hf Hf O O Hf Hf O O O Hf O Hf O O Hf Hf O Hf O Hf O O O O O O Sn O Sn C O Sn O O O O O O Sn O O O O Sn C Sn O", "tags": "111111010110011001101100110001111110100000001100101011010100010101000000212212122222111121121111122112211112221212222211212122112222211111212211111111111111111111111111", "positions_angstrom": [[0.982, 5.241, 13.491], [4.175, 5.838, 13.397], [10.176, 9.806, 11.093], [1.595, 0.441, 9.763], [10.098, 4.827, 11.175], [9.663, 3.25, 13.288], [4.453, 9.65, 6.906], [9.178, 0.618, 12.98], [8.537, 1.467, 6.458], [8.551, 6.871, 10.875], [5.16, 5.496, 12.198], [7.376, 3.233, 5.145], [0.946, 4.693, 7.146], [4.031, 2.731, 12.303], [5.374, 0.27, 10.711], [6.876, 3.673, 9.068], [5.668, 2.308, 6.67], [6.099, 9.564, 11.48], [1.698, 1.97, 10.326], [7.638, 4.477, 6.186], [7.636, 4.583, 10.145], [6.974, 2.106, 9.547], [7.037, 1.801, 5.93], [3.736, 7.984, 8.965], [10.3, 1.811, 12.82], [0.101, 10.298, 9.614], [4.227, 7.091, 6.558], [0.634, 2.072, 6.738], [2.06, 8.692, 7.04], [8.567, 8.389, 12.923], [5.2, 3.824, 12.021], [4.53, 6.009, 10.775], [7.635, 9.957, 11.149], [0.411, 2.079, 11.328], [8.961, 5.819, 13.32], [10.15, 5.696, 7.17], [8.094, 6.869, 12.441], [1.544, 3.213, 7.476], [5.978, 0.838, 9.317], [6.539, 0.26, 5.553], [0.088, 8.867, 8.872], [5.784, 6.479, 8.535], [7.687, 3.846, 7.684], [4.573, 2.698, 7.796], [4.264, 6.861, 16.453], [4.932, 7.177, 9.743], [0.469, 8.68, 7.29], [9.09, 5.178, 6.045], [5.751, 8.22, 10.671], [5.279, 3.87, 8.71], [5.843, 9.494, 13.079], [10.352, 9.984, 6.514], [3.11, 2.335, 11.033], [8.92, 9.77, 12.09], [9.738, 0.863, 8.645], [10.108, 4.772, 12.828], [5.798, 6.813, 6.928], [9.001, 5.489, 10.163], [4.536, 1.378, 8.751], [9.944, 0.983, 7.044], [3.575, 8.362, 7.376], [6.574, 6.276, 12.517], [6.461, 5.6, 6.099], [4.34, 1.38, 13.204], [6.073, 9.755, 6.769], [5.364, 8.025, 16.085], [9.519, 5.755, 8.663], [6.605, 8.215, 6.617], [3.15, 3.108, 7.135], [6.627, 10.364, 8.185], [1.504, 2.949, 9.063], [10.481, 7.232, 6.773], [4.631, 1.322, 23.038], [9.231, 1.637, 16.651], [1.129, 8.043, 24.428], [1.126, 9.296, 22.844], [8.447, 1.267, 19.649], [6.378, 5.458, 23.327], [0.738, 1.792, 18.721], [1.131, 6.571, 23.04], [6.377, 4.083, 24.798], [8.125, 9.298, 22.845], [9.878, 5.46, 23.328], [4.63, 2.791, 24.429], [3.827, 2.002, 18.441], [1.193, 1.147, 20.612], [8.073, 9.79, 20.604], [10.3, 2.787, 20.893], [8.128, 6.574, 23.037], [6.342, 0.1, 21.267], [4.367, 0.977, 15.744], [1.132, 4.045, 22.848], [9.308, 8.029, 20.676], [1.156, 6.673, 19.991], [9.723, 0.474, 18.107], [0.76, 8.46, 20.777], [2.697, 1.698, 14.686], [2.88, 1.643, 24.855], [2.878, 4.084, 24.806], [1.709, 1.171, 16.474], [8.143, 3.078, 20.703], [9.874, 1.645, 24.855], [2.88, 6.895, 24.855], [2.483, 3.488, 15.851], [7.086, 6.761, 18.332], [0.959, 4.459, 20.7], [6.614, 8.224, 20.496], [6.378, 9.335, 24.803], [8.129, 1.326, 23.029], [4.629, 6.573, 23.036], [2.9, 0.052, 21.187], [9.876, 0.209, 23.328], [3.103, 6.291, 19.446], [6.377, 6.892, 24.854], [9.878, 6.894, 24.854], [4.634, 9.298, 22.843], [4.626, 4.046, 22.846], [2.878, 0.209, 23.328], [2.93, 5.161, 21.248], [0.818, 9.849, 19.402], [1.128, 1.321, 23.044], [4.775, 9.316, 20.7], [4.63, 8.042, 24.427], [9.991, 0.013, 21.322], [2.879, 9.336, 24.796], [8.128, 2.793, 24.424], [2.196, 2.842, 17.799], [6.18, 2.739, 20.761], [8.129, 4.051, 22.842], [6.383, 1.642, 24.852], [8.128, 8.043, 24.429], [9.877, 4.086, 24.799], [6.381, 0.206, 23.327], [3.406, 7.905, 20.589], [4.666, 4.808, 19.209], [6.434, 4.816, 17.812], [7.864, 6.453, 20.349], [6.481, 5.526, 21.3], [1.128, 2.794, 24.432], [2.526, 2.74, 20.694], [2.879, 5.456, 23.332], [9.873, 9.336, 24.8], [9.668, 5.344, 21.204], [5.06, 5.445, 16.54], [6.641, 10.406, 16.342], [1.806, 4.534, 18.773], [8.284, 9.468, 18.472], [2.681, 5.089, 14.446], [1.026, 1.428, 13.752], [7.814, 2.711, 15.904], [1.379, 10.404, 16.113], [0.401, 9.856, 16.699], [6.661, 8.617, 17.502], [2.886, 6.632, 15.62], [10.265, 6.656, 16.287], [3.753, 7.296, 17.927], [6.394, 2.656, 17.406], [7.809, 4.589, 16.338], [8.348, 7.906, 15.917], [4.41, 3.591, 20.796], [6.956, 1.992, 14.32], [5.315, 9.84, 18.67], [2.997, 3.359, 13.41], [2.066, 9.967, 15.174], [5.809, 0.404, 14.443], [9.314, 7.268, 16.102], [5.282, 1.013, 17.549], [7.944, 4.502, 19.334]]}, "structure_after_r2SCAN": {"cell_angstrom": [10.5, 10.5, 30.0], "elements": "O O O O O O O O O O Si O O Si O Si O Si Si Si O O Si O Si Si O O O O O O O O O Si Si Si Si O O O O Si Si Si Si O O O O O O Si O Si Si Si O Si Si O O O Si O O O O O O O O O Hf O O Hf O O O O Hf Hf O Hf Hf O O O O O O O Hf Hf Hf O O O Hf O O O O Hf O O O O O Hf Hf O O O O Hf O O O Hf Hf O O Hf Hf O O O Hf O Hf O O Hf Hf O Hf O Hf O O O O O O Sn O Sn C O Sn O O O O O O Sn O O O O Sn C Sn O", "tags": "111111010110011001101100110001111110100000001100101011010100010101000000212212122222111121121111122112211112221212222211212122112222211111212211111111111111111111111111", "positions_angstrom": [[0.908, 5.256, 13.496], [4.11, 5.899, 13.381], [10.114, 9.823, 11.087], [1.567, 0.446, 9.812], [10.072, 4.893, 11.169], [9.528, 3.32, 13.24], [4.453, 9.65, 6.906], [9.097, 0.676, 12.948], [8.537, 1.467, 6.458], [8.486, 6.903, 10.853], [5.112, 5.527, 12.202], [7.376, 3.233, 5.145], [0.946, 4.693, 7.146], [3.965, 2.779, 12.321], [5.331, 0.29, 10.704], [6.876, 3.673, 9.068], [5.668, 2.308, 6.67], [6.048, 9.591, 11.481], [1.646, 1.987, 10.339], [7.638, 4.477, 6.186], [7.62, 4.594, 10.146], [6.976, 2.106, 9.552], [7.037, 1.801, 5.93], [3.736, 7.984, 8.965], [10.194, 1.891, 12.788], [0.082, 10.296, 9.618], [4.227, 7.091, 6.558], [0.634, 2.072, 6.738], [2.06, 8.692, 7.04], [8.483, 8.44, 12.904], [5.15, 3.854, 12.048], [4.508, 6.018, 10.766], [7.577, 9.994, 11.127], [0.333, 2.122, 11.305], [8.914, 5.894, 13.309], [10.15, 5.696, 7.17], [8.031, 6.918, 12.421], [1.544, 3.213, 7.476], [5.978, 0.838, 9.317], [6.539, 0.26, 5.553], [0.088, 8.867, 8.872], [5.784, 6.479, 8.535], [7.687, 3.846, 7.684], [4.573, 2.698, 7.796], [4.066, 7.006, 16.409], [4.928, 7.183, 9.74], [0.469, 8.68, 7.29], [9.09, 5.178, 6.045], [5.723, 8.234, 10.687], [5.279, 3.87, 8.71], [5.795, 9.554, 13.085], [10.352, 9.984, 6.514], [3.037, 2.379, 11.067], [8.856, 9.818, 12.074], [9.738, 0.863, 8.645], [10.037, 4.83, 12.811], [5.798, 6.813, 6.928], [8.968, 5.524, 10.153], [4.536, 1.378, 8.751], [9.944, 0.983, 7.044], [3.575, 8.362, 7.376], [6.523, 6.302, 12.522], [6.461, 5.6, 6.099], [4.23, 1.416, 13.218], [6.073, 9.755, 6.769], [5.179, 8.162, 16.068], [9.519, 5.755, 8.663], [6.605, 8.215, 6.617], [3.15, 3.108, 7.135], [6.627, 10.364, 8.185], [1.504, 2.949, 9.063], [10.481, 7.232, 6.773], [4.344, 1.425, 23.006], [9.06, 1.788, 16.62], [0.842, 8.146, 24.396], [0.839, 9.4, 22.812], [8.18, 1.38, 19.614], [6.09, 5.561, 23.295], [0.487, 1.924, 18.694], [0.844, 6.674, 23.008], [6.09, 4.187, 24.766], [7.838, 9.402, 22.813], [9.591, 5.563, 23.295], [4.343, 2.894, 24.397], [3.624, 2.128, 18.407], [0.917, 1.287, 20.59], [7.811, 9.914, 20.579], [10.026, 2.918, 20.858], [7.841, 6.677, 23.005], [6.062, 0.211, 21.233], [4.219, 1.036, 15.742], [0.845, 4.148, 22.816], [9.047, 8.15, 20.657], [0.87, 6.801, 19.937], [9.496, 0.59, 18.073], [0.502, 8.591, 20.736], [2.573, 1.795, 14.692], [2.593, 1.747, 24.823], [2.591, 4.188, 24.774], [1.536, 1.286, 16.472], [7.874, 3.191, 20.677], [9.587, 1.748, 24.823], [2.593, 6.998, 24.823], [2.349, 3.596, 15.854], [6.844, 6.874, 18.32], [0.68, 4.593, 20.655], [6.345, 8.335, 20.475], [6.091, 9.438, 24.771], [7.842, 1.43, 22.997], [4.342, 6.676, 23.004], [2.597, 0.154, 21.16], [9.589, 0.312, 23.296], [2.814, 6.414, 19.385], [6.09, 6.996, 24.822], [9.591, 6.998, 24.821], [4.348, 9.401, 22.81], [4.339, 4.149, 22.814], [2.591, 0.312, 23.295], [2.661, 5.29, 21.201], [0.527, 9.983, 19.359], [0.84, 1.425, 23.012], [4.51, 9.417, 20.672], [4.343, 8.146, 24.395], [9.717, 0.135, 21.292], [2.592, 9.439, 24.764], [7.841, 2.896, 24.392], [1.973, 2.952, 17.787], [5.904, 2.852, 20.743], [7.842, 4.154, 22.81], [6.096, 1.745, 24.82], [7.841, 8.146, 24.396], [9.59, 4.19, 24.767], [6.094, 0.309, 23.295], [3.114, 8.03, 20.535], [4.402, 4.928, 19.15], [6.205, 4.936, 17.778], [7.595, 6.571, 20.35], [6.186, 5.631, 21.265], [0.841, 2.898, 24.4], [2.27, 2.863, 20.635], [2.592, 5.56, 23.3], [9.586, 9.439, 24.768], [9.382, 5.461, 21.172], [4.849, 5.581, 16.492], [6.491, 10.508, 16.347], [1.543, 4.654, 18.742], [8.061, 9.568, 18.46], [2.613, 5.176, 14.433], [0.908, 1.559, 13.755], [7.629, 2.838, 15.882], [1.194, 10.53, 16.092], [0.196, 9.996, 16.652], [6.458, 8.731, 17.493], [2.728, 6.792, 15.515], [10.084, 6.641, 16.286], [3.508, 7.412, 17.875], [6.194, 2.767, 17.376], [7.593, 4.712, 16.315], [8.199, 7.952, 15.942], [4.153, 3.736, 20.754], [6.806, 2.059, 14.314], [5.1, 9.943, 18.641], [2.957, 3.433, 13.436], [1.898, 10.088, 15.165], [5.676, 0.459, 14.446], [9.146, 7.28, 16.113], [5.089, 1.124, 17.548], [7.672, 4.617, 19.318]]}, "run_times": ["melt and quench of 2 cells with the learned potential PET-MAD, 64 runs (168 atoms): 2,251 to 5,944 s each on 4 vCPUs (AMD EPYC, Intel Xeon).", "r²SCAN relaxation, 119 runs (168 atoms): 182 to 920 s each on 16 vCPUs (AMD EPYC, Intel Xeon).", "HSE06 single point, 4 runs (168 atoms): 528 to 928 s each on 16 vCPUs (AMD EPYC, Intel Xeon)."]}